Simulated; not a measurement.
{"formula": "Ba4RhAuZn2", "space_group": "P-6m2", "property": "electron–phonon coupling and superconductivity", "method": {"name": "Harmonic phonons and their coupling to the electrons by linear response in PBEsol, with spin–orbit coupling, and then the isotropic Eliashberg equations, with an assumed μ* of 0.13, the conventional value (arXiv:cond-mat/9604124), which we take at the phonons' root mean square energy", "program": "dft", "known_error": "In our tests on 11 heavy superconductors it gave 0.4 to 3.4 times the measured transition temperatures, and typically 0.8 times."}, "notes": ["The mesh of phonons stands for a supercell 14 Å wide. The electrons' smearing of 0.4 eV, with which the phonons were calculated, can hide a weak charge-density wave. For the sums over the Fermi surface, the phonons and their coupling were interpolated onto a much denser mesh.", "A transition temperature of zero means that none was found down to 0.1 K.", "It's in PBEsol since we don't run r²SCAN's linear response with spin–orbit coupling."], "caution": "Some of these results are doubtful; see the notes after them.", "values": {"electron_phonon_coupling_lambda": 0.17, "lambda_by_the_element_that_moves": {"Ba": 0.1, "Rh": 0.02, "Au": 0.02, "Zn": 0.03}, "three_lowest_branches_share_of_lambda_percent": 25, "most_strongly_coupled_share_of_the_zone_that_gives_half_of_lambda_percent": 38, "superconducting_temperature_K": 0.0, "superconducting_temperature_at_other_mu_star_K": {"0.10": 0, "0.16": 0}, "superconducting_temperature_anisotropic_K": 0.0, "sommerfeld_coefficient_with_phonon_enhancement_mJ_per_K2_per_mol_of_formula_units": 8.2, "states_of_both_spins_at_fermi_level_per_eV_per_atom": 0.37, "plasma_energy_eV": 1.8, "root_mean_square_fermi_speed_1e6_m_per_s": 0.34, "coupling_weighted_logarithmic_mean_phonon_energy_meV": 7.3, "coupling_weighted_root_mean_square_phonon_energy_meV": 9.8, "lambda_times_mean_square_phonon_energy_meV2": 16, "phonon_energy_below_which_half_of_lambda_lies_meV": 7.7, "highest_phonon_energy_meV": 22}, "structure": {"cell": {"a": 4.529, "c": 16.898}, "sites": [["Ba", "2g", 0, 0, 0.3726], ["Ba", "2h", "1/3", "2/3", 0.1212], ["Rh", "1e", "2/3", "1/3", 0], ["Au", "1f", "2/3", "1/3", 0.5], ["Zn", "1a", 0, 0, 0], ["Zn", "1d", "1/3", "2/3", 0.5]], "relaxed_in": "r²SCAN+rVV10", "starting_structure": "a calculated one from the Open Quantum Materials Database"}, "ground_state": {"method": "r²SCAN+rVV10", "program": "dft", "energy_above_hull_meV_per_atom": 18, "magnetic_order": "none"}, "notes_on_the_results": {"notes": ["The values aren't for the structure given, but for the one to which it relaxes again in PBEsol without dispersion forces or spin–orbit coupling, where its volume is 3.3% smaller and its cell's proportions change by 2%.", "The density of states is averaged over much less than 0.1 eV, and a mean over that range differs from it.", "With an eighth of the points on the mesh for the Fermi surface, λ comes out 3% lower. The density of states on the mesh for the Fermi surface is 6% below the converged one, so λ is probably about as much too low. The figure that is given for the states at the Fermi level is the converged one, and not the mesh's. The phonons' own mesh wasn't refined. The phonons were calculated directly at none of the wavevectors that would double the primitive cell, so an instability there could be missed."]}, "run_times": {"this_property": ["PBEsol single point (8 atoms, 50 k-points): 8 s on 4 vCPUs (Intel Xeon).", "PBEsol relaxation, 2 runs (8 atoms, 5 steps): 25 s (192 k-points) and 2.0 min (363 k-points) on 4 vCPUs (Intel Xeon).", "PBEsol+SOC DFPT electron–phonon coupling with its ground state, Boltzmann resistivity and Eliashberg equations (8 atoms, 72 k-points, 9-point q-mesh, 1,944-point fine k- and q-mesh): 55 min on 60 vCPUs (Intel Xeon).", "Together these used 55 vCPU-hours."]}}